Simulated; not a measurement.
{"formula": "Ca3Hf2ZrN6", "space_group": "C2/m", "property": "elastic stiffness", "method": {"name": "r²SCAN, from the stresses under strains of about 1% with the atoms relaxed, at 0 K", "program": "dft", "known_error": "In our tests of r²SCAN on semiconductors and insulators without moments, the bulk modulus was typically 6% from the measured one (167 crystals), and the shear modulus 4%, mostly too high (57)."}, "notes": ["The constants are the independent ones, in Voigt's notation, with x along a and y in the plane of a and b.", "The first three moduli are a polycrystal's, as Hill's means of Reuss's and Voigt's bounds, and they give the sound speeds and the Debye temperature. The hydrostatic bulk modulus is a single crystal's, in the limit of zero pressure. The minimum conductivity is Cahill's estimate of what vibrations alone would carry in the same solid fully disordered, at high temperature, and isn't the crystal's.", "An elastically stable crystal can still have unstable vibrations.", "The values leave out spin–orbit coupling."], "values": {"bulk_modulus_GPa": 179, "shear_modulus_GPa": 138, "young_modulus_GPa": 330, "poisson_ratio": 0.19, "elastically_stable": true, "elastic_constants_GPa": {"C11": 392, "C12": 88.6, "C13": 72.7, "C22": 392, "C23": 72.9, "C33": 363, "C44": 121, "C55": 120, "C66": 151, "C15": -3.0, "C25": 3.1, "C35": 0.0, "C46": 3.1}, "density_g_per_cm3": 6.9, "hydrostatic_bulk_modulus_GPa": 179, "bulk_modulus_bounds_GPa": [179, 179], "shear_modulus_bounds_GPa": [137, 139], "universal_anisotropy_index": 0.07, "bulk_over_shear_modulus": 1.29, "young_moduli_along_x_y_z_GPa": [362, 363, 341], "linear_compressibilities_along_x_y_z_per_TPa": [1.77, 1.77, 2.04], "longitudinal_sound_speed_km_per_s": 7.26, "transverse_sound_speed_km_per_s": 4.48, "mean_sound_speed_km_per_s": 4.94, "debye_temperature_K": 624, "minimum_lattice_thermal_conductivity_W_per_m_K": 1.6}, "structure": {"cell": {"a": 5.697, "b": 9.867, "c": 5.901, "beta": 108.77}, "sites": [["Ca", "2a", 0, 0, 0], ["Ca", "4g", 0, 0.3333, 0], ["Hf", "4h", 0, 0.1667, 0.5], ["Zr", "2d", 0, 0.5, 0.5], ["N", "4i", 0.2357, 0, 0.7136], ["N", "8j", 0.2389, 0.3322, 0.7136]], "relaxed_in": "r²SCAN", "starting_structure": "a calculated one from the Alexandria database"}, "ground_state": {"method": "r²SCAN", "program": "dft", "energy_above_hull_meV_per_atom": 1, "magnetic_order": "none"}, "notes_on_the_results": {"notes": ["The remaining notes are on the crystal's structure and ground state.", "At its size, the gap in r²SCAN is typically 20 to 40% too narrow, by our tests, and can be under half the real one."]}, "run_times": {"this_property": ["r²SCAN relaxation in a fixed cell for the elastic constants, 8 runs (12 atoms, 360 k-points): from 24 s (3 steps) to 76 s (4 steps) on 16 vCPUs (AMD EPYC), summing to 5.6 min."]}}